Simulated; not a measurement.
{"formula": "Sr3Al2Ge4", "space_group": "C2/m", "property": "Bader charges", "method": {"name": "r²SCAN, with Bader's analysis of the density", "program": "our DFT code", "known_error": "In our tests on over 100 crystals, our DFT code's and VASP's mean charges of an element differed by 0.01 e in the median, and by about 0.3 e at most, in perchlorates, where our DFT code's match a calculation with all the electrons."}, "notes": ["Sites are numbered by element in the order of the structure's list, and are given only where an element's atoms differ by 0.05 e or more.", "A Bader charge is not an oxidation state: in a salt it's usually smaller, and in an alloy it also counts how the atoms share the space.", "Our own script averages the atoms' charges, and gives any maximum of the density on a bond between two like atoms of a non-metal or metalloid to those atoms.", "Electrons between the atoms, as in an electride, count as an atom's unless the density has a maximum there."], "caution": "The crystal's structure or ground state is in some doubt; see the notes after the results.", "structure": {"cell": {"a": 12.733, "b": 4.176, "c": 8.881, "beta": 110.51}, "sites": [["Sr", "2a", 0, 0, 0], ["Sr", "4i", 0.395, 0, 0.3138], ["Al", "4i", 0.2946, 0, 0.649], ["Ge", "4i", 0.1077, 0, 0.3912], ["Ge", "4i", 0.2882, 0, 0.9444]], "relaxed_in": "r²SCAN", "starting_structure": "a calculated one from the Materials Project"}, "values": {"mean_charges_e": {"Sr": 1.35, "Al": 1.51, "Ge": -1.76}, "charges_of_unlike_sites_e": {"Ge1": -2.28, "Ge2": -1.24}, "mean_basin_volumes_Å3": {"Sr": 20.1, "Al": 10.9, "Ge": 34.8}}, "ground_state": {"method": "r²SCAN", "program": "our DFT code", "energy_above_hull_meV_per_atom": 0, "magnetic_order": "none"}, "notes_on_the_results": {"notes": ["The remaining notes are on the crystal's structure and ground state.", "The ground state's bands, in r²SCAN, touch or overlap only slightly, and that functional can close a real gap."]}, "run_times": {"this_property": ["Our DFT code, r²SCAN single point with Bader charges (9 atoms, 200 k-points): 15 s on 4 vCPUs (AMD EPYC)."]}}